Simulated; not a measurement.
{"formula": "Cu3AsSe3S", "space_group": "Cm", "property": "lattice thermal conductivity", "of": {"temperature_K": 600}, "method": {"name": "the phonons' Boltzmann equation with three-phonon, four-phonon and isotope scattering but none by electrons, and wave-like tunnelling between branches, on forces from r²SCAN", "program": "The DFT code, phono3py 4.13 and FourPhonon 1.3, with our own scripts for the force constants", "known_error": "In our tests near 300 K, some in PBEsol, crystals that were too anharmonic for this method or had imaginary modes came out at 0.3 to 4 times the measured value."}, "notes": ["Se and S are ordered here on sites with like surroundings, over which a real sample may mix them at random. The conductivity is the ordered model's. Scattering by disorder is left out, so the disordered alloy's may be several times lower, above all where it mixes unlike masses.", "In r²SCAN the crystal has no gap, or one of under 0.1 eV. Heat that electrons carry, which is most of a good metal's, is left out, and so is their scattering of phonons. In our test, InAs, InSb and black phosphorus, whose calculated gaps are under 0.1 eV, came within 13% of their measured conductivities. Cu, TiC and θ-TaN came within 15% of the lattice's part in published calculations that have that scattering, but W was 4 times as high. Al was about 2 to 3.5 times as high as published even without it. TiN, HfN, TaC and NbC, which were checked for their high values, were 4 to 9 times as high as published lattice parts.", "An element's sites are numbered in the order in which the structure lists them.", "The supercells' electrons are smeared by 0.2 eV, which weakens any anomaly that comes from the Fermi surface.", "Wavevectors q are in the reciprocal axes of the conventional cell.", "The remaining notes are on the crystal's structure and ground state.", "r²SCAN puts Cu's and Ag's filled d levels too high, so such a compound's gap is typically 0.6 to 1.1 eV too narrow, and can close."], "caution": "Some of these results are doubtful; see the notes after them.", "structure": {"cell": {"a": 7.739, "b": 7.787, "c": 6.666, "beta": 125.11}, "sites": [["Cu", "2a", 0, 0, 0], ["Cu", "4b", 0.0224, 0.2632, 0.5252], ["As", "2a", 0.5228, 0, 0.0103], ["Se", "2a", 0.1359, 0, 0.7512], ["Se", "4b", 0.1451, 0.2454, 0.2693], ["S", "2a", 0.6414, 0, 0.7601]], "relaxed_in": "r²SCAN", "starting_structure": "a calculated one from the Open Quantum Materials Database"}, "values": {"conductivity_W_per_m_K": null}, "ground_state": {"method": "r²SCAN", "program": "dft", "energy_above_hull_meV_per_atom": 13, "magnetic_order": "none"}, "notes_on_the_results": {"notes": ["The conductivity isn't settled, since in displacements as large as thermal motion's at 600 K the cubic forces are 35.8% of the harmonic ones, and we trust force constants of the lattice at rest only up to 30%. The fitted force constants give no imaginary phonon.", "Its phonons' widths are on average 8.7% of their frequencies, where we trust this perturbation theory only up to 8%. Without four-phonon scattering, whose calculated rates are unsure once they are so high, the mean width would be 4.8%. The solution itself came to 1.84 W/(m K), as a mean over directions. That and the figures below may be far off, and count as no values. In our tests, crystals that were too anharmonic mostly came out at 0.4 to 0.9 times their measured conductivities, but CuI at 4 times. The force constants were fitted to the forces in 178 randomly displaced supercells, without the long-range forces of Born charges, which need a gap.", "By direction, the solution came to 1.86 W/(m K) along a, 1.92 along b and 1.80 along c, and its principal values are 1.74, 1.86 and 1.92. The lowest lies 9° from the normal to a and b.", "The heat capacity is 1.99 MJ/(m³ K). In displacements as large as classical thermal motion's, the cubic forces are 36% of the harmonic ones. The strongest bonds set that figure, which says little of a loosely held atom. Over all the modes, most of which carry little heat, the phonons' widths are on average 8.7% of their frequencies, and would be 4.8% without four-phonon scattering. Four-phonon collisions make 20% of the scattering of those that carry the heat.", "Half of the heat is carried by phonons below 33 cm⁻¹, and nine tenths below 77, in a spectrum that reaches 302 and whose widest gap runs from 233 to 268. Half is carried by free paths of over 46 nm, in modes that hold 0.37% of the heat capacity. Half is carried by phonons that are faster than 2.2 km/s, and half by those that live longer than 18 ps. These medians follow whichever modes still carry the heat, so more scattering can raise them.", "By frequency, 20% of the heat is carried below 20 cm⁻¹, and from there, in steps of 10 cm⁻¹, the shares are 25, 21, 11, 7, 3, 3, 3 and 2%, with 4% above 100. By branch, counted from the lowest at each wavevector, the first 6 carry 32, 24, 29, 1, 1 and 3%, and the other 18 together 9%.", "These are the 8 modes with the largest shares of the heat on this mesh of 1,458 wavevectors, each with its number of equivalent wavevectors, its frequency, speed and lifetime, and their joint share: branch 3 at q = (0, 1/9, 0), ×2, 22 cm⁻¹, 4.6 km/s, 51 ps, 3.4%; branch 3 at q = (1/9, 0, −1/9), ×2, 27 cm⁻¹, 4.5 km/s, 37 ps, 3.1%; branch 3 at q = (1/9, 1/9, −1/9), ×4, 33 cm⁻¹, 4.3 km/s, 25 ps, 3.1%; branch 3 at q = (1/9, 1/9, 0), ×4, 34 cm⁻¹, 4.3 km/s, 25 ps, 3.0%; branch 3 at q = (0, 0, 1/9), ×2, 28 cm⁻¹, 4.1 km/s, 44 ps, 3.0%; branch 3 at q = (1/9, 0, 0), ×2, 27 cm⁻¹, 4.6 km/s, 29 ps, 2.4%; branch 3 at q = (0, 1/9, 1/9), ×4, 38 cm⁻¹, 4.5 km/s, 18 ps, 2.4%; branch 1 at q = (1/9, 1/9, 0), ×4, 16 cm⁻¹, 2.5 km/s, 57 ps, 2.3%. The modes nearest Γ also stand for the longer waves that the mesh misses, so their shares, and those of the lowest frequencies, depend on the mesh. The four-phonon rates are sampled at random, so the lifetime and share of a mode that is scattered mostly that way can be far off.", "It would be 24% higher without four-phonon scattering, the same with one isotope of each element, and 1% lower by relaxation times, which treat every collision as resisting the flow. Tunnelling between modes gives 9% of it, or 0.17 W/(m K), which is left out of the shares of the heat above. Our own correction for the longest sound waves, which phono3py's mesh samples poorly, gives 15% of the conductivity. In grains of 100 nm, whose walls scatter every phonon, it is 1.24 W/(m K), or 67% as much. Of the heat in those grains, tunnelling aside, half is carried below 38 cm⁻¹ and nine tenths below 88, and the lowest three branches carry 78%. With the bulk crystal's tunnelling, the conductivity within such a grain is 1.28 W/(m K) along a, 1.30 along b and 1.18 along c. Tunnelling isn't calculated again for the mean values without four-phonon scattering, with one isotope of each element and in grains, but is held at 0.17 W/(m K).", "By the fitted force constants, the lowest optical mode at Γ is 65 cm⁻¹, moving the atoms mostly along b, with 64% of its kinetic energy on Cu (36% on Cu2 and 28% on Cu1) and 32% on Se (21% on Se2 and 11% on Se1); and the lowest mode of the waves that double the cell, at q = (0, 0, 1/2), is 45 cm⁻¹, moving the atoms mostly along a, with 50% of its kinetic energy on Cu (50% on Cu2) and 48% on Se (45% on Se2).", "At 600 K its phonons are strongly damped. Heat then also shifts their frequencies, which is left out, and can change the value by a third or more.", "A separate calculation of its harmonic spectrum, by frozen waves, found no imaginary mode at its own wavevectors."]}, "run_times": {"this_property": ["Drawing of randomly displaced supercells: 1 s on 4 vCPUs (AMD EPYC).", "r²SCAN single point, 182 runs: from 17 s (24 atoms, 32 k-points) to 91 s (40 atoms, 60 k-points) on 16 vCPUs (AMD EPYC), summing to 1.7 h.", "phono3py and FourPhonon, phonon Boltzmann transport with three-phonon scattering and randomly sampled four-phonon processes, after a fit of force constants to given forces (8 atoms, 1,458 three-phonon q-points): 4.9 min on 16 vCPUs (AMD EPYC).", "Together these used 29 vCPU-hours."]}}